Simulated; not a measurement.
{"guest": "F", "face": "RuAl(110)", "about": "F on the face and between the atoms under it. That bears on whether it gathers at the face of a growing film of RuAl, or is buried in it. The face was cut from the crystal with a = 2.99 Å, with Al and Ru outermost. In r²SCAN+rVV10 a thinner clean slab has a lower magnetic state, which isn't used.", "coverage": "8 F atoms in the cell, or 10.5 on each nm². One goes under the face while the others stay on their sites.", "method": "Plane-wave PAW DFT in VASP 6.6.1, with its usual datasets at 450 eV. rev-vdW-DF2 made the structures, from the proposals of the learned potential PET-MAD. RPBE, BEEF-vdW and r²SCAN+rVV10 are single points on those, with all lengths scaled to each one's own lattice. The face is an ideal one, in a small cell with no other defect, and energies are electronic unless they say otherwise. The slab is Al36Ru36, 10.6 Å thick with its lowest 24 atoms held, in a cell of 0.76 nm² by 24.1 Å. Its k-mesh is 3×3 for structures and 4×4 shifted for energies, which are extrapolated from a Gaussian smearing of 0.2 eV, and have a dipole correction. The slab's runs have no spin, and each state was tested for a magnet from one start in rev-vdW-DF2. Against rev-vdW-DF2's, lengths are +1.0% in RPBE, +0.6% in BEEF-vdW, -0.4% in r²SCAN+rVV10. A depth is measured from the surface that a ball of radius 4 Å traces as it rolls over the film's nuclei. An atom is on the face where that is negative, shallow down to 2.15 Å, and deep from there to 4.3 Å.", "search": "PET-MAD relaxed 64 layers on the lone atom's sites, and DFT 3 of them. The layer is the lowest whose atoms all stay apart and on the face. The atom that goes under is PET-MAD's most weakly bound, among those whose removal moves no other by over 0.9 Å, if there are any. PET-MAD relaxed 480 starts of that atom, on the face and under it, and found 92 minima that leave the other atoms on their sites. DFT relaxed the lowest few of each zone. A zone's state is the lowest that ended there. Any structure in which whole planes of the film had slid was set aside, even if lower, since these values are for the unfaulted film. PET-MAD then tried 96 bands between near minima, and 48 pushes of the atom. A top is the highest saddle that DFT converged on the lowest route that was found between two states, and was followed down on both sides. A route may begin at any site on the face whose depth is less than −0.8 Å, since moves along the face are taken to be easier. A lower state or route may exist, and a hop this near the face needn't have the bulk's barrier. Last, as a test, each buried state with a film atom over 0.6 Å off its clean site was shaken at random, by about 0.08 Å an atom, and relaxed again. One such shake can miss an unstable state.", "known_errors": ["Our check against measurements, mostly quoted ones, had only lone atoms in pure metals, with no halogen and only two on a lattice site. It added the interstitials' zero-point energies. For the deepest H's energy against the enthalpy of solution in the bulk, in 14 cases (H), rev-vdW-DF2 was off by a mean 0.11 eV (24% of their mean size), and by 21% in the changes between them, which met our mark. The first figure is 42% in RPBE, 52% in BEEF-vdW and 23% in r²SCAN+rVV10. For the face's state against the deepest, beside the enthalpy of segregation, in 15 cases (C, S, Si and H), rev-vdW-DF2 was off by a mean 0.29 eV (23% of their mean size), and by 56% in the changes between them, which missed our mark. The first figure is 25% in RPBE, 25% in BEEF-vdW and 30% in r²SCAN+rVV10. Those on a lattice site were off by 0.70 eV (50%) and 0.75 eV (79%), against measurements that we had marked beforehand as weak.", "For the barriers against measured ones, most of which are of diffusion in the bulk and were set beside the inner hop's, in 15 cases (C, H, N and O), rev-vdW-DF2 was off by a mean 0.24 eV (18% of their mean size), and by 34% in the changes between them, which missed our mark. The first figure is 17% in RPBE, 19% in BEEF-vdW and 19% in r²SCAN+rVV10.", "In random samples, the differences between a case's states and tops moved by a mean 0.01 eV (1% of their mean size) and at most 0.10 eV, in 174 cases, with two more k-points each way in rev-vdW-DF2. Lone atoms' formation energies then moved by a mean 0.01 eV (1% of their mean size) and at most 0.14 eV, in 171 cases. The Bader charges' grid wasn't tested.", "Our DFT code, a second code with its own datasets, differed on the energies between states and tops by a mean 0.02 eV (1% of their mean size) and at most 0.14 eV, in 122 cases, and in r²SCAN+rVV10 by a mean 0.02 eV (1% of their mean size) and at most 0.15 eV, in 122 cases. It didn't repeat the formation energies.", "On lattice sites, a larger slab moved those differences in rev-vdW-DF2 by a mean 0.11 eV (13% of their mean size) and at most 0.53 eV, in 18 cases, and the formation energies by a mean 0.09 eV (5% of their mean size) and at most 0.59 eV, in 20 cases.", "Between the atoms, a larger slab moved those differences in rev-vdW-DF2 by a mean 0.08 eV (4% of their mean size) and at most 0.37 eV, in 9 cases, and the formation energies by a mean 0.05 eV (4% of their mean size) and at most 0.20 eV, in 9 cases.", "With three times the starts, on the same potential, 1 of 119 states and 1 of 15 tops were new or over 0.05 eV lower."], "states": {"on the face": {"mean_formation_energy_eV": {"from": "HF less ½ H2, in the gas", "rev-vdW-DF2": -0.94, "RPBE": -0.59, "BEEF-vdW": -0.87, "r²SCAN+rVV10": -1.05, "range": "0.46 eV, 53% of their mean size", "signs": "agree"}, "in_rev-vdW-DF2": {"depth_Å": -1.53, "height_over_the_clean_face's_outermost_atoms_Å": 1.46, "nearest_neighbours_Å": {"Al": [1.86, 1.98]}, "nearest_other_guest_Å": 2.56, "bader_charge_e": -0.86, "largest_move_of_a_film_atom_Å": 0.34, "strain_energy_of_the_film_without_its_guests_on_the_structures_mesh_eV": 1.47, "wavenumbers_cm-1": "97 279 385", "it_and_its_neighbours_Å": "F 0.00 0.00 1.46; Al -0.71 1.13 0.16; Al 0.41 -1.53 0.27; F 1.91 -3.67 1.53; F -1.42 2.26 1.46; F -4.41 -1.97 1.46; F 2.99 4.23 1.46; F 2.66 1.69 1.53; F -4.07 0.56 1.53; F -0.33 -2.54 1.53"}}, "shallow": "No minimum was found that leaves the other atoms on their sites. DFT's starts there ended 6 with one of the film's atoms moved by over 1.5 Å.", "deep": {"energy_over_that_on_the_face_eV": {"rev-vdW-DF2": 3.3, "RPBE": 3.35, "BEEF-vdW": 3.37, "r²SCAN+rVV10": 3.54, "range": "0.24 eV, 7% of their mean size", "signs": "agree"}, "in_rev-vdW-DF2": {"depth_Å": 3.31, "height_over_the_clean_face's_outermost_atoms_Å": -3.33, "nearest_neighbours_Å": {"Al": [1.93, 1.95], "Ru": [2.12, 2.23]}, "nearest_other_guest_Å": 5.31, "bader_charge_e": -0.94, "largest_move_of_a_film_atom_Å": 0.87, "strain_energy_of_the_film_without_its_guests_on_the_structures_mesh_eV": 3.18, "wavenumbers_cm-1": "218 298 406", "it_and_its_neighbours_Å": "F 0.00 0.00 -3.33; Al 0.23 -1.65 -4.30; Al -0.89 1.45 -4.29; Ru -0.53 -0.17 -1.28; Ru 1.86 0.69 -4.36; F 0.75 -0.68 1.89; F 0.61 -3.33 1.68; F 3.40 1.04 1.47; F -4.28 -1.25 1.45; F 1.48 4.70 1.68; F 3.73 3.54 1.57; F -1.55 0.63 1.90"}}}, "barriers": {"from the face to the deep state": "Unknown, which doesn't show that it's high. The search hadn't ended after 170 DFT calculations."}, "doubts": ["Some of these results are doubtful; see the notes after them."], "notes_on_the_results": {"doubts": ["The state on the face isn't the lowest that was found. A structure with one of the film's atoms moved by over 1.5 Å lies 1.99 eV lower, in rev-vdW-DF2 on the structures' mesh, and such structures weren't sought for themselves.", "The deep state isn't the lowest that was found. A structure with one of the film's atoms moved by over 1.5 Å lies 1.81 eV lower, in rev-vdW-DF2 on the structures' mesh, and such structures weren't sought for themselves."]}, "run_times": ["rev-vdW-DF2 single points on a crystal at several volumes in VASP (2 atoms): 379 s on 16 vCPUs (AMD EPYC).", "RPBE single points on a crystal at several volumes in VASP (2 atoms): 29 s on 16 vCPUs (AMD EPYC).", "BEEF-vdW single points on a crystal at several volumes in VASP (2 atoms): 378 s on 16 vCPUs (AMD EPYC).", "r²SCAN+rVV10 single points on a crystal at several volumes in VASP (2 atoms): 96 s on 16 vCPUs (AMD EPYC).", "a search with the learned potential PET-MAD, 7 runs (72 to 80 atoms): 21 to 5,149 s each on 16 vCPUs (AMD EPYC, Intel Xeon).", "rev-vdW-DF2 relaxation of a slab in VASP, with the learned potential PET-MAD choosing the steps, 19 runs (72 to 80 atoms): 670 to 13,613 s each on 16 vCPUs (AMD EPYC, Intel Xeon).", "rev-vdW-DF2 single point on a slab in VASP, with Bader's charges by critic2, 6 runs (72 to 80 atoms): 677 to 1,350 s each on 16 vCPUs (AMD EPYC, Intel Xeon).", "RPBE, BEEF-vdW and r²SCAN+rVV10 single points on a slab in VASP, 3 runs (72 to 80 atoms): 2,503 to 6,497 s each on 16 vCPUs (AMD EPYC, Intel Xeon).", "rev-vdW-DF2 test for spin in VASP (72 atoms): 2,730 s on 16 vCPUs (Intel Xeon).", "rev-vdW-DF2 test for spin, force constants of a guest, and single point without it in VASP, 3 runs (80 atoms): 3,126 to 6,622 s each on 16 vCPUs (AMD EPYC, Intel Xeon).", "rev-vdW-DF2 search for a saddle in VASP, with the learned potential PET-MAD choosing the steps (80 atoms): 4,160 s on 16 vCPUs (AMD EPYC).", "rev-vdW-DF2 band between two minima in VASP, with the learned potential PET-MAD choosing the steps (80 atoms): 23,539 s on 32 vCPUs (Intel Xeon).", "rev-vdW-DF2 relaxation of a molecule, and its single points in four functionals, in VASP, 2 runs (2 atoms): 132 to 278 s each on 16 vCPUs (AMD EPYC, Intel Xeon)."]}